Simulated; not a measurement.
{"formula": "GeO2", "space_group": "P3_121", "property": "a dopant's or impurity's charge states, levels and formation energy", "of": {"defect": "P on Ge's site"}, "series": ["Guests on Ge's site in GeO2 (P3_121)", "P on Ge's site in different crystals"], "results": {"r²SCAN": {"method": {"name": "r²SCAN supercell at one k-point, searched from several starting structures in PBEsol, with more supplied afterwards, corrected for its size, and set against HSE06's band edges, with the energies of the states that are stable or nearly so from a larger supercell of 162 atoms", "program": "VASP 6.6.1 for the supercells and the alignment of the band edges, and our DFT code for the host's permittivities, gap in HSE06 and competing phases, with our own scripts for the search, the relaxations and the size correction", "known_error": "As it's run here, 16 levels of single donors were 0.12 eV from measured ones on average, or 39% of their mean depth. It gave no value for 4 more, which may be the harder ones. The tests of the method as it's run here weren't blind: the calculation, and our rules for which values count, were refined after results on those cases had been seen, though nothing was fitted to them. With earlier builds and no larger supercell, a blind test missed our pass mark on 20 donors, whose depths were 0.15 eV from measured ones on average (75% of the mean depth). Formation energies were checked only for 8 interstitial 3d metals in Si, and were 0.43 eV (16%) from measured ones on average, and mostly too low.", "formation_energies": "They are VASP's, all raised by 0.26 eV, which is our DFT code's difference from it on single points at a charge of +1, each with its own elements. That is because VASP's PAW files here are lighter. At a charge of 0 the shifted energy still lies about 0.10 eV below our DFT code's."}, "values": {"host_band_gap_in_HSE06_eV": 5.49, "stable_charges": null, "transition_levels": [{"charges": "+1/0", "above_valence_band_eV": null, "below_conduction_band_eV": null}, {"charges": "0/-1", "above_valence_band_eV": null, "below_conduction_band_eV": null}], "formation_energy_with_fermi_level_at_valence_band_top_eV": {"+1": -5.19, "0": null, "-1": 5.17}, "formation_energy_with_fermi_level_in_mid_gap_eV": -2.45, "growth_for_these_energies": {"chemical_potentials_from_elements_at_0_K_eV": {"P": 0.0, "Ge": 0.0}}, "unpaired_electrons": {"+1": 0, "0": 1, "-1": 0}}, "bader_charges": {"method": "Bader's partition of r²SCAN's density in our DFT code, on VASP's structures and spins, in units of e. They are usually much smaller than formal charges.", "by_the_cell's_charge": {"+1": {"guest": 3.93, "atom_that_it_replaces": 2.53, "nearest_neighbours": [{"element": "O", "count": 4, "mean_charge": -1.48, "in_the_perfect_crystal": -1.27}]}, "−1": {"guest": 3.91, "atom_that_it_replaces": 2.53, "nearest_neighbours": [{"element": "O", "count": 4, "mean_charge": -1.49, "in_the_perfect_crystal": -1.27}]}}}, "second_code": {"method": "Our DFT code repeated the stable states in r²SCAN as single points on VASP's structures and spins, with its own PAW files and its own energies of the elements. It then searched each for a lower electronic state, with the spin free and the atoms held. The structures, the band edges, any change in a larger supercell and any hydrogen-like estimate are taken from the first calculation, so those aren't checked. For a localised carrier only the closed shell at its structure was repeated, since its energy is taken from that.", "formation_energy_from_the_elements_in_mid_gap": {"VASP_eV": -2.7, "dft_eV": -2.44, "difference_as_percent": 9.4}, "search_by_charge": {"+1": "It found no state more than 0.05 eV lower.", "−1": "It found no state more than 0.05 eV lower."}}}, "HSE06": {"method": {"name": "HSE06 supercell at one k-point, with the atoms relaxed from where r²SCAN left them after a search in PBEsol, and from the structures that were supplied afterwards, and corrected for its size, with r²SCAN's changes of energy in a larger supercell of 162 atoms", "program": "Our DFT code, after the semilocal runs in VASP 6.6.1, with our own scripts for the search, the relaxations and the size correction", "known_error": "As it's run here, 19 levels of single donors were 0.10 eV from measured ones on average, or 32% of their mean depth. It gave no value for 1 more, which may be the harder ones. The tests of the method as it's run here weren't blind: the calculation, and our rules for which values count, were refined after results on those cases had been seen, though nothing was fitted to them. With an earlier build of VASP, no larger supercell and the atoms held, a blind test missed our pass mark on 20 donors, whose depths were 0.13 eV from measured ones on average (59% of the mean depth)."}, "values": {"host_band_gap_eV": 5.59, "stable_charges": null, "transition_levels": [{"charges": "+1/-1", "above_valence_band_eV": null, "below_conduction_band_eV": null}]}}, "DD-RSH-CAM": {"method": {"name": "DD-RSH-CAM supercell at one k-point, with the atoms relaxed from where r²SCAN left them after a search in PBEsol, and from the structures that were supplied afterwards, and corrected for its size, with r²SCAN's changes of energy in a larger supercell of 162 atoms", "program": "Our DFT code, after the semilocal runs in VASP 6.6.1, with our own scripts for the search, the relaxations and the size correction", "known_error": "As it's run here, 20 levels of single donors were 0.15 eV from measured ones on average, or 50% of their mean depth, and mostly too deep. The tests of the method as it's run here weren't blind: the calculation, and our rules for which values count, were refined after results on those cases had been seen, though nothing was fitted to them. With an earlier build of VASP, no larger supercell and the atoms held, a blind test missed our pass mark on 17 donors, whose depths were 0.19 eV from measured ones on average (79% of the mean depth)."}, "values": {"host_band_gap_eV": 8.38, "stable_charges": [1, -1], "transition_levels": [{"charges": "+1/-1", "above_valence_band_eV": 7.29, "below_conduction_band_eV": 1.09}]}}}, "agreement": "This defect has settled charges or levels only in DD-RSH-CAM, so no other functional confirms them.", "formation_energy_from_the_elements_in_mid_gap": {"about": "The guest comes from its element at 0 K, and any atom that it replaces returns to its own, so no compound limits their chemical potentials. The Fermi level is in the middle of HSE06's gap, and each method has its own lowest charge there. The elements have r²SCAN's structures and magnetic orders in each method, but for weak moments and moves worth under 0.05 eV, and any change that r²SCAN found in a larger supercell is added in each. Unless it's noted otherwise, the r²SCAN and rev-vdW-DF2 values are VASP's, shifted by our DFT code's difference from it on single points in r²SCAN. The HSE06 value comes from the same code and supercells as its levels, with no dispersion forces. The rev-vdW-DF2 value comes from single points in VASP on r²SCAN's structures and spins, at each charge within 0.5 eV of the lowest in r²SCAN. HSE06's and rev-vdW-DF2's formation energies haven't been checked against measurements. The shift of VASP's values is 0.26 eV upwards.", "r²SCAN": {"program": "VASP, shifted towards our DFT code", "charge": 1, "energy_eV": -2.44}, "HSE06": {"program": "our DFT code", "charge": 1, "energy_eV": -2.55, "by_charge_with_fermi_level_at_valence_band_top_eV": {"+1": -5.34}}, "rev-vdW-DF2": {"program": "VASP, shifted towards our DFT code", "charge": 1, "energy_eV": -2.33}, "agreement": {"on_the_sign": "they agree", "spread_eV": 0.22, "spread_as_percent_of_the_mean_size": 9}}, "explaining_quantities": {"about": "These are for the first supercell, and the charges that came out stable, except those whose energy is only an estimate. Each functional relaxes from the last one's structure, and stops once it's predicted to gain under 8 meV more (16 in r²SCAN, after its first step), so distances may be a few hundredths of an Å off its own minimum, or still the last one's. One k-point can split bonds that should be equal, by as much as 6% for a soft centre in a narrow gap, and so a splitting of that size doesn't show a real distortion. A guest's move off its site may be false too. Orbitals are Kohn–Sham ones at the supercell's one k-point, which misses the band edges, and count from that functional's own valence-band top with no correction for the cell's charge, so they aren't transition levels. The nearest atoms needn't all be bonded.", "host_band_edges_on_r²SCAN's_structure_with_the_mean_potentials_aligned": {"r²SCAN": {"valence_band_top_eV": 0.0, "conduction_band_bottom_eV": 4.24}, "HSE06": {"valence_band_top_eV": -0.88, "conduction_band_bottom_eV": 4.61}}, "host_static_permittivity_in_r²SCAN_principal_values": [5.9, 5.9, 6.0], "r²SCAN": {"moments_and_shares": "within VASP's atomic spheres", "nearest_atoms_of_the_replaced_atom_Å": {"O": [1.76, 1.76, 1.77, 1.77]}, "by_charge": {"+1": {"is_settled": false, "no_atom_moved_in_this_functional": true, "nearest_atoms_Å": {"O": [1.54, 1.54, 1.54, 1.54]}, "guest_off_its_site_Å": 0.1, "largest_move_of_a_host_atom_Å": 0.32, "the_cell's_moment_μB": 0, "highest_filled_orbital": {"eV": 0.02, "percent_on_the_guest": 0}, "lowest_empty_orbital": {"eV": 4.47, "percent_on_the_guest": 1}}, "0": {"is_settled": false, "nearest_atoms_Å": {"O": [1.49, 1.55, 1.55, 1.56]}, "guest_off_its_site_Å": 0.22, "largest_move_of_a_host_atom_Å": 0.52, "percent_of_the_trapped_carrier_on_the_guest": 1}, "-1": {"is_settled": false, "nearest_atoms_Å": {"O": [1.49, 1.55, 1.55, 1.56]}, "guest_off_its_site_Å": 0.83, "largest_move_of_a_host_atom_Å": 1.63, "the_cell's_moment_μB": 0, "highest_filled_orbital": {"eV": 2.68, "percent_on_the_guest": 0}, "lowest_empty_orbital": {"eV": 4.63, "percent_on_the_guest": 0}}}}, "HSE06": {"moments_and_shares": "Hirshfeld's and Voronoi's, in our DFT code", "nearest_atoms_of_the_replaced_atom_Å": {"O": [1.74, 1.74, 1.74, 1.74]}, "by_charge": {"+1": {"is_settled": false, "nearest_atoms_Å": {"O": [1.53, 1.53, 1.53, 1.53]}, "guest_off_its_site_Å": 0.09, "largest_move_of_a_host_atom_Å": 0.29, "the_cell's_moment_μB": 0, "highest_filled_orbital": {"eV": -0.04, "percent_on_the_guest": 0}, "lowest_empty_orbital": {"eV": 6.03, "percent_on_the_guest": 1}}, "-1": {"is_settled": false, "nearest_atoms_Å": {"O": [1.48, 1.55, 1.55, 1.56]}, "guest_off_its_site_Å": 0.85, "largest_move_of_a_host_atom_Å": 1.68, "the_cell's_moment_μB": 0, "highest_filled_orbital": {"eV": 3.23, "percent_on_the_guest": 0}, "lowest_empty_orbital": {"eV": 6.18, "percent_on_the_guest": 0}}}}, "DD-RSH-CAM": {"moments_and_shares": "Hirshfeld's and Voronoi's, in our DFT code", "nearest_atoms_of_the_replaced_atom_Å": {"O": [1.71, 1.71, 1.72, 1.72]}, "by_charge": {"+1": {"nearest_atoms_Å": {"O": [1.51, 1.51, 1.51, 1.51]}, "guest_off_its_site_Å": 0.09, "largest_move_of_a_host_atom_Å": 0.29, "the_cell's_moment_μB": 0, "highest_filled_orbital": {"eV": -0.06, "percent_on_the_guest": 0}, "lowest_empty_orbital": {"eV": 8.85, "percent_on_the_guest": 1}}, "-1": {"nearest_atoms_Å": {"O": [1.47, 1.53, 1.53, 1.54]}, "guest_off_its_site_Å": 0.89, "largest_move_of_a_host_atom_Å": 1.76, "the_cell's_moment_μB": 0, "highest_filled_orbital": {"eV": 4.25, "percent_on_the_guest": 0}, "lowest_empty_orbital": {"eV": 9.01, "percent_on_the_guest": 0}}}}}, "structure": {"host": {"relaxed_in": "r²SCAN", "relaxed_by": "our DFT code", "cell": {"a": 4.988, "c": 5.674}, "sites": [["Ge", "3a", 0.4511, 0, "1/3"], ["O", "6c", 0.093, 0.6968, 0.4232]], "starting_structure": "a measured one from the Crystallography Open Database"}, "defect_in_r²SCAN": {"supercell_vectors_Å": [[-4.988, -8.639, 0.0], [-9.975, 0.0, 0.0], [0.0, 0.0, -11.349]], "the_16_nearest_atoms_from_the_guest_by_charge_Å": {"+1, not settled": [["O", -0.9, -1.13, 0.52], ["O", -0.9, 1.14, -0.51], ["O", 0.88, -0.47, -1.18], ["O", 0.88, 0.47, 1.18], ["Ge", -0.89, -2.32, 1.91], ["Ge", -0.89, 2.33, -1.9], ["Ge", 1.54, -2.01, -1.84], ["Ge", 1.54, 2.02, 1.85], ["O", 1.35, -3.09, -0.47], ["O", 1.35, 3.1, 0.48], ["O", -1.79, -1.66, -2.39], ["O", -1.79, 1.66, 2.4], ["O", 0.78, 2.56, -2.38], ["O", 0.78, -2.56, 2.38], ["O", -1.79, 1.6, -3.22], ["O", -1.79, -1.59, 3.22]], "0, not settled": [["O", 1.01, 0.28, 1.06], ["O", 0.7, -0.42, -1.32], ["O", -0.9, 1.2, -0.41], ["O", -0.98, -1.11, 0.48], ["Ge", 1.53, -1.92, -1.83], ["Ge", -0.93, -2.19, 1.94], ["Ge", -0.85, 2.41, -1.75], ["Ge", 1.39, 2.07, 2.07], ["O", -1.78, -1.52, -2.33], ["O", 1.39, -2.97, -0.44], ["O", 1.32, 3.16, 0.61], ["O", 0.72, -2.43, 2.46], ["O", 0.8, 2.65, -2.26], ["O", -1.72, 1.9, 2.56], ["O", -1.76, 1.76, -3.11], ["O", -1.8, -1.43, 3.27]], "-1, not settled": [["O", -1.25, -0.81, -0.12], ["O", 0.55, -0.38, 1.4], ["O", -0.27, 1.53, -0.1], ["O", 1.14, -0.23, -1.04], ["Ge", -0.06, -1.85, 2.3], ["O", -1.23, -1.08, -2.55], ["Ge", -0.17, 2.7, -1.47], ["Ge", 2.1, -1.66, -1.57], ["Ge", -2.64, -1.38, -1.5], ["O", 2.07, -2.65, -0.13], ["O", -1.0, 2.15, 2.75], ["O", -1.07, 2.03, -2.83], ["O", -0.74, -3.25, 1.55], ["Ge", 2.24, 2.04, 2.09], ["O", -3.54, 0.11, -1.15], ["O", -3.29, 0.78, 1.71]]}}}, "notes": {"on all the methods": ["Charges from +1 to −1 were calculated, in a supercell of 72 atoms whose images lie 10.0 Å apart. There, at one mean-value k-point, away from Γ, VASP relaxed 25 defect structures with PBEsol, and then, with r²SCAN, the best at each charge that the defect held. A relaxation stops, often at its first step in the second functional, once it is predicted to gain under 4 meV more in the first or 8 meV in the second (16 after its first step), and that gain is counted. One that runs out of steps may have up to 50 meV left. The size correction (after Kumagai and Oba) uses a static permittivity of 5.9 to 6.0 by axis. Of the structures in PBEsol, 12 began from random distortions, at a charge of +1. Where PBEsol left other forms near the best there, the lowest few were relaxed in r²SCAN too. Last, one in PBEsol began from the best structure of a nearby charge. That stage found no clearly lower state that is counted. After all that, two more structures were supplied, since other runs of ours suggested a lower state or a further stable charge. At 0 and −1 there were two from a separate search of ours for the same defect, in r²SCAN and HSE06, whose moves of the atoms were copied from a wider supercell. Each was relaxed in r²SCAN in the first supercell and, if it was sound there, in the larger one, which decides. That lowered r²SCAN's own state by 0.79 eV at −1. At 0 it gave the only state that the defect holds by itself in r²SCAN. No such find was supplied at other charges, whose changes in the larger supercell stay as they were.", "Only the nearest neighbours are listed, so longer bonds may be left out.", "Every value leaves out spin–orbit coupling, which in r²SCAN hardly changes the host's gap.", "The host was relaxed with its symmetry kept. On a coarser k-mesh that both codes took, VASP's gap with the supercell's PAW files differs from our DFT code's in HSE06 by −0.032 eV (−0.6%), and in DD-RSH-CAM by −0.039 eV (−0.5%).", "DD-RSH-CAM's share of exact exchange comes from the electronic permittivity in r²SCAN, and wasn't made self-consistent. Fitted to the screening in the random-phase approximation on r²SCAN's bands, its inverse range is 1.37 Å⁻¹.", "The search can still miss a lower structure. In 91 settled defects of a random sample, twelve further random starting structures at each charge that they held lowered the least energy at some Fermi level by over 0.1 eV in 11, in r²SCAN's first supercell. The median of those falls was 0.4 eV (17% of the gap), and the largest 1.9 eV. Counting unstable charges too, 27 of 424 states fell by over 0.1 eV. This record's values include no such further random structures.", "To scale any error here, 0.1 eV is 1.8% of this crystal's gap in HSE06. The tests and other runs of ours that the methods' notes cite mostly used earlier builds of the programs."], "on r²SCAN": ["Aligned by the mean electrostatic potential, HSE06's valence-band top lies 0.88 eV below r²SCAN's, and its conduction-band bottom 0.37 eV above r²SCAN's, whose gap is 4.24 eV with the supercell's settings. Unless it is said below, a deep level stays put while those edges move, so its depth changes by that edge's shift.", "With r²SCAN, VASP also relaxed the states that are stable or nearly so in a larger supercell, of 162 atoms whose images lie 14.3 Å apart, and corrected them likewise. That changed their energies by 0.00 eV at +1, +0.06 eV at 0, +0.01 eV at 0 with the electron trapped and +0.14 eV at −1. The results include those changes, while the structures and the relaxation that follows a capture are the first cell's. Any other charge takes the change of the nearest one that was repeated without a trapped carrier. Counting from the valence-band top, the first cell alone gave (+1/0) at 4.95 eV; (0/−1) unsettled at 5.27 eV. Not all of that is settled.", "The charges' crossing (+1/−1) lies 5.18 eV above the valence-band top.", "At a charge of +1, it has 4 O at 1.54 Å, where Ge had 4 O at 1.75 Å. At a charge of −1, it has 4 O at 1.49 to 1.56 Å, where Ge had 4 O at 1.75 Å, and lies 0.8 Å off the site, and 2 O atoms have moved 1.3 to 1.6 Å off their sites. At a charge of 0 the defect has the localised electron. 40% of its orbital is on one Ge, with 40% in all on three O nearby. The Ge's 4 bonds to O, of 1.75 to 1.81 Å, lengthen by between 0.07 and 0.28 Å. At one O, the angle between its two bonds closes from 132° to 112°.", "The following capture's numbers are only for information, and aren't settled, since the energy of one of its two charges isn't. At a charge of 0 the defect can capture a hole from the valence-band top, which frees 4.96 eV. The atoms then move, by 5.0 amu^½ Å in mass-weighted distance, and give 2.01 eV to phonons, so the emission peaks at 2.95 eV. Of that relaxation, 0.29 eV is the correction for the cell's size, mostly for the ions' polarisation beyond it. The motion and its forces are only those within the cell. By the forces that set off that motion, the phonons' mean energy is 63 meV, and so the Huang–Rhys factor is 32. That makes the band 0.84 eV wide at half its height in the cold, and 0.92 eV at 300 K. The two states' parabolas cross 1.1 eV up, which is the classical barrier to capture without light. Any error in HSE06's gap passes into these energies.", "At a charge of 0 the electron is loosely trapped. In our tests such ones came out up to 1.1 eV deeper than in HSE06, so that charge's energy and levels aren't settled.", "These numbers aren't settled, and are only for information. The charges that came out stable are +1, 0 and −1. With the Fermi level at the valence-band top, the formation energy came out at −0.23 eV at a charge of 0. A localised carrier's energy is from an orbital of the distorted cell without it, and moves with its band edge from r²SCAN to HSE06. Counted from the valence-band top, the runs put the level (+1/0) at 4.96 eV and the level (0/−1) at 5.40 eV.", "HSE06 often makes so wide a gap too narrow, by a few tenths of an eV or, in the widest, by over 2 eV, so levels may lie further from one edge or both than is given, and one just inside the true gap may be missed. The edges' error also passes into the formation energies of charged states, and of those with a shallow or localised carrier.", "The formation energies count from the elements at 0 K, and not from a real growth, since a compound that limits that is held out so that predictions can be checked on it. So they don't tell how readily the defect forms, and may be below zero.", "Between the charges +1 and −1 this P's Bader charge changes by only 0.02 e, so the carriers that make that difference probably lie mostly on the host's atoms."], "on HSE06": ["Our DFT code then relaxed the perfect cell and five of the defect's structures in HSE06, on the same lattice. The perfect cell's atoms moved by up to 0.06 Å, which gained 0.86 eV, and the defect's structures were given the same moves beforehand. The valence-band top and the gap of 5.58 eV are HSE06's by our DFT code for the crystal's own cell, whose atoms were relaxed likewise, but on a k-mesh and with its symmetry kept. That widened the gap by 0.10 eV.", "At each structure's end our DFT code searched for a lower electronic state, with the net spin free. The atoms were held in that search, so it can miss a state that is lower only once they have moved. For the states that count it found none more than 0.03 eV lower.", "Last, this hybrid relaxed the defect straight from each supplied structure. At −1 that gave the state that counts, whose gain on relaxing is from there. At 0 that gave no clearly lower state that is counted.", "With r²SCAN, VASP also relaxed the states that are stable or nearly so in a larger supercell, of 162 atoms whose images lie 14.3 Å apart, and corrected them likewise. That changed their energies by 0.00 eV at +1, +0.01 eV at 0 and +0.14 eV at −1. HSE06 wasn't run in that cell, and its energies at those charges are given the same changes. Any other charge takes the change of the nearest one that was repeated without a trapped carrier. Where its own electron is spread and not trapped, that state takes the change of the one without it.", "As the Fermi level rises through the gap, the defect's charge seems to go from +1 to −1. (+1/−1) isn't settled: at a charge of 0, the study in r²SCAN, with self-interaction taken out, traps its electron, and the hybrid binds it less than that study does, and by under 0.6 eV if at all, starting from a structure from that study. Whatever that state's energy, the charges +1 and −1 cross 5.38 eV above the valence-band top and 0.21 eV below the conduction-band bottom, so the donor level is at least that deep. The charge of −1 may not be stable at all, since the state at a charge of 0 may lie lower.", "Counting from the valence-band top, the study from r²SCAN's energies, in HSE06's gap of 5.49 eV on r²SCAN's structure, has (+1/0) at 4.96 eV; (0/−1) unsettled at 5.40 eV. That study's energy at a charge of 0 isn't plain r²SCAN's, whose self-interaction tends to spread a carrier. The trapped electron's energy is taken from its orbital, as calculated in the same structure without that carrier. Not all of that study's levels are settled.", "At a charge of +1, it has 4 O at 1.53 Å, where Ge had 4 O at 1.72 Å. At a charge of −1, it has 4 O at 1.48 to 1.56 Å, where Ge had 4 O at 1.72 Å, and lies 0.8 Å off the site, and 2 O atoms have moved 1.3 to 1.7 Å off their sites.", "The defect's own relaxation in HSE06 gained 0.05 eV at +1 and 3.13 eV at −1. With self-interaction taken out, the study in r²SCAN traps an electron 0.53 eV from the conduction-band bottom, at a charge of 0. Methods can differ by half an eV or more on such a carrier, even on one structure.", "These further numbers aren't settled. A state at a charge of 0 isn't counted, since a carrier is bound less than in r²SCAN with its self-interaction taken out. If it is counted, then by HSE06's own states, at +1, 0 and −1, (+1/0) lies 0.16 eV inside the conduction band.", "HSE06 often makes so wide a gap too narrow, by a few tenths of an eV or, in the widest, by over 2 eV, so levels may lie further from one edge or both than is given, and one just inside the true gap may be missed."], "on DD-RSH-CAM": ["Our DFT code then relaxed the perfect cell and five of the defect's structures in DD-RSH-CAM, on the same lattice. The perfect cell's atoms moved by up to 0.12 Å, which gained 3.44 eV, and the defect's structures were given the same moves beforehand. The valence-band top and the gap of 8.38 eV are DD-RSH-CAM's by our DFT code for the crystal's own cell, whose atoms were relaxed likewise, but on a k-mesh and with its symmetry kept. That widened the gap by 0.43 eV. DD-RSH-CAM's share of exact exchange falls from 100% at short range to 34% at long range, which is the inverse of the crystal's electronic permittivity, and is half way between at 0.3 Å.", "At each structure's end our DFT code searched for a lower electronic state, with the net spin free. The atoms were held in that search, so it can miss a state that is lower only once they have moved. For the states that count it found none more than 0.03 eV lower.", "Last, this hybrid relaxed the defect straight from each supplied structure. At −1 that gave the state that counts, whose gain on relaxing is from there. At 0 that gave no clearly lower state that is counted.", "With r²SCAN, VASP also relaxed the states that are stable or nearly so in a larger supercell, of 162 atoms whose images lie 14.3 Å apart, and corrected them likewise. That changed their energies by 0.00 eV at +1, +0.01 eV at 0 and +0.14 eV at −1. DD-RSH-CAM wasn't run in that cell, and its energies at those charges are given the same changes. Any other charge takes the change of the nearest one that was repeated without a trapped carrier. Where its own electron is spread and not trapped, that state takes the change of the one without it.", "As the Fermi level rises through the gap, the defect's charge goes from +1 to −1. (+1/−1) lies 7.29 eV above the valence-band top and 1.09 eV below the conduction-band bottom. It takes more than one electron at once (negative U), and there the charge 0 lies 0.51 eV higher.", "Counting from the valence-band top, the study from r²SCAN's energies, in HSE06's gap of 5.5 eV, has (+1/0) at 4.96 eV; (0/−1) unsettled at 5.40 eV. That puts (+1/0) 0.53 eV below HSE06's conduction-band bottom. That study's energy at a charge of 0 isn't plain r²SCAN's, whose self-interaction tends to spread a carrier. The trapped electron's energy is taken from its orbital, as calculated in the same structure without that carrier. Not all of that study's levels are settled.", "At a charge of +1, it has 4 O at 1.51 Å, where Ge had 4 O at 1.70 Å. At a charge of −1, it has 4 O at 1.47 to 1.54 Å, where Ge had 4 O at 1.70 Å, and lies 0.9 Å off the site, and 2 O atoms have moved 1.4 to 1.8 Å off their sites.", "The defect's own relaxation in DD-RSH-CAM gained 0.07 eV at +1, 0.14 eV at 0 and 3.72 eV at −1. With self-interaction taken out, the study in r²SCAN traps an electron 0.53 eV from the conduction-band bottom, at a charge of 0. Methods can differ by half an eV or more on such a carrier, even on one structure.", "In our tests on oxides of Zn, Cd or main-group metals, DD-RSH-CAM's gap was usually wider than the measured one, in nine of them by 0.7 eV on average. So this gap may be too wide, and levels may lie nearer one edge or both than is given."]}, "run_times": ["HSE06 single point, with a search for lower states, in our DFT code (72 atoms): 205 s on 8 vCPUs (AMD EPYC).", "HSE06 relaxation, with a search for lower states, in our DFT code, 7 runs (72 atoms): 194 to 1,983 s each on 8 vCPUs (AMD EPYC, Intel Xeon).", "HSE06 band edges of the host in our DFT code (9 atoms): 13 s on 16 vCPUs (AMD EPYC).", "HSE06 relaxation of the host's own cell in our DFT code (9 atoms): 27 s on 8 vCPUs (AMD EPYC).", "HSE06 band edges of the host in our DFT code (9 atoms): 71 s on 8 vCPUs (Intel Xeon).", "DD-RSH-CAM single point, with a search for lower states, in our DFT code (72 atoms): 363 s on 8 vCPUs (AMD EPYC).", "DD-RSH-CAM relaxation, with a search for lower states, in our DFT code, 7 runs (72 atoms): 320 to 2,359 s each on 8 vCPUs (AMD EPYC, Intel Xeon).", "DD-RSH-CAM band edges of the host in our DFT code (9 atoms): 24 s on 16 vCPUs (AMD EPYC).", "DD-RSH-CAM relaxation of the host's own cell in our DFT code (9 atoms): 123 s on 8 vCPUs (Intel Xeon).", "DD-RSH-CAM band edges of the host in our DFT code (9 atoms): 52 s on 8 vCPUs (Intel Xeon).", "HSE06 single point of a reference in our DFT code, 2 runs (2 to 4 atoms): 20 s each on 8 vCPUs (AMD EPYC).", "r²SCAN single point, with a search for lower states, in our DFT code, 4 runs (72 atoms): 39 to 137 s each on 8 vCPUs (AMD EPYC, Intel Xeon).", "r²SCAN single point of a reference in our DFT code, 2 runs (2 to 4 atoms): 3 to 4 s each on 8 vCPUs (AMD EPYC)."]}